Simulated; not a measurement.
{"material": "amorphous Ge₂₃Sb₂₀S₃₈Te₁₉", "family": "infrared chalcogenide glasses", "design": {"base": "S", "second": "Te", "second_percent": 19, "third": "Sb", "third_percent": 20, "fourth": "Ge", "fourth_percent": 23}, "nominal_atomic_percent": {"Ge": 23.0, "S": 38.0, "Sb": 20.0, "Te": 19.0}, "method": "A learned potential (a NEP) cooled 6 melts of about 100 atoms (starting temperature 1200 K) at 0.7 K/ps, under 0.3 GPa, and another, PET-MAD, annealed them. r²SCAN+rVV10 then relaxed each glass's atoms and volume at 0 K. The melts were cooled under a load, which was chosen to bring six trial glasses near their measured densities. So fast a quench leaves more disorder than a real glass has, and the composition may really crystallise or unmix. VASP then calculated the cells in r²SCAN+rVV10 at one k-point, without spin. A cell counts as relaxed if no force is over 0.15 eV/Å. A learned potential proposes how the ions follow a strain or a field, and directions in which it slides are pinned. That can leave one cell's modulus a fifth too high. The moduli are Voigt's averages, an upper bound. Neighbours are counted within 0.4 Å of the sum of their covalent radii but not across four-membered rings, and their means are over the atoms. The mean bond length averages each kind of bond's median. The formation energy is from the elements' crystals and molecules, whose runs had their own cutoff and k-meshes, with no correction. The electrons' responses are plain r²SCAN's. The spectrum is of independent electrons on a finer mesh, with the empty bands raised by HSE06's shift. Tauc's line is fitted where α is 100,000 to 400,000 per cm. The index is at 1550 nm, from that spectrum alone. The index leaves out the defects' absorption, below the Tauc gap or under 0.25 eV in r²SCAN. A nearly gapless cell's index can be a fifth from the others'.", "check_against_measurements": {"summary": "Against measurements on chalcogenide films and glasses, this method's mean error, and its root-mean-square error in a change, were: density 3% low and 4% (32 cases, and 1 with no value); Young's modulus 14% low and 20% (32 cases); index 7% high and 11% (18 cases); dielectric constant κ 4% high and 24% (8 cases, and 2 with no value); Tauc gap 22% low and 29% (27 cases). Over amorphous materials of all sorts, they were 1% high and 2% for 50 bond lengths, and 1% high and 13% for 53 coordination numbers. Between like materials the Tauc gap did no better than predicting no change. There were too few cases to judge dielectric constant κ. No formation energy or thermal conductivity was compared.", "properties": {"density": {"bar": "met", "least_change_taken_as_resolved": "10%"}, "Young's modulus": {"bar": "missed, with an error in a change of 20%, against a bar of 13% and 44% for predicting no change", "least_change_taken_as_resolved": "22%"}, "refractive index": {"bar": "missed, with an error in a change of 11%, against a bar of 3.5% and 22% for predicting no change", "least_change_taken_as_resolved": "13%"}, "mean bond length": {"bar": "missed, with an error in a change of 2.7% among films, against a bar of 2% and 22% for predicting no change", "least_change_taken_as_resolved": "4%"}, "mean coordination number": {"bar": "missed, with an error in a change of 13% (15% among films), against a bar of 10% and 69% for predicting no change", "least_change_taken_as_resolved": "17%"}}, "failed": {"Tauc gap, between like materials": "an error in a change of 29%, against a bar of 9% and 24% for predicting no change"}}, "remarks": ["Tauc's line is fitted to the cells' mean r²SCAN spectrum of independent electrons, raised by that much, where α is 100,000 to 400,000 cm⁻¹."], "density_g_per_cm3": {"mean": 4.416, "standard_error": 0.021, "cells": 6}, "youngs_modulus_gpa": {"mean": 22.434, "standard_error": 0.604, "cells": 6}, "refractive_index": {"mean": 3.347, "standard_error": 0.026, "cells": 4}, "static_dielectric_constant": {"mean": 21.39, "standard_error": 0.677, "cells": 4}, "tauc_gap_ev": {"mean": 1.007, "standard_error": 0.052, "cells": 4}, "mean_coordination": {"mean": 2.7, "standard_error": 0.018, "cells": 6}, "mean_bond_length_angstrom": {"mean": 2.515, "standard_error": 0.004, "cells": 6}, "formation_energy_ev_per_atom": {"mean": -0.13, "standard_error": 0.001, "cells": 6}, "reuss_lower_bound_on_youngs_modulus_gpa": 20.578, "neighbours": {"Ge": {"Ge": {"number": 0.435, "median_distance_angstrom": 2.526}, "S": {"number": 2.261, "median_distance_angstrom": 2.263}, "Sb": {"number": 0.167, "median_distance_angstrom": 2.72}, "Te": {"number": 0.826, "median_distance_angstrom": 2.643}}, "S": {"Ge": {"number": 1.368, "median_distance_angstrom": 2.263}, "Sb": {"number": 0.732, "median_distance_angstrom": 2.495}}, "Sb": {"Ge": {"number": 0.192, "median_distance_angstrom": 2.72}, "S": {"number": 1.392, "median_distance_angstrom": 2.495}, "Sb": {"number": 0.333, "median_distance_angstrom": 2.942}, "Te": {"number": 1.2, "median_distance_angstrom": 2.887}}, "Te": {"Ge": {"number": 1.0, "median_distance_angstrom": 2.643}, "Sb": {"number": 1.263, "median_distance_angstrom": 2.887}}}, "spectrum": {"note": "Near and below the gap it includes the defect states that so fast a quench leaves.", "photon_energy_ev": [0.5, 1.0, 1.5, 2.0, 2.5, 3.0, 3.5, 4.0], "epsilon_2": [0.0, 0.499, 3.134, 6.161, 8.958, 10.493, 11.026, 10.965]}, "notes_on_the_results": {"remarks": ["HSE06's highest filled and lowest empty levels at Γ, which may be a defect's, lie 1.14, 1.09, 0.79, 1.09 eV apart in the cells. It puts the six levels on each side of the gap 0.37 eV further apart, on average, than r²SCAN does.", "The cells' own indices are 3.316, 3.299, 3.416, 3.357, and those cells' mean density is 4.408 g/cm³."]}, "run_times": ["melt and quench on a learned NEP in LAMMPS, and an anneal on PET-MAD-S 1.6, 6 runs (100 atoms): 1,411 to 1,464 s each on 4 vCPUs (AMD EPYC).", "r²SCAN+rVV10 relaxation in VASP, 6 runs (100 atoms): 407 to 2,114 s each on 16 vCPUs (AMD EPYC, Intel Xeon).", "r²SCAN response to a field in VASP, 4 runs (100 atoms): 1,486 to 2,414 s each on 16 vCPUs (AMD EPYC, Intel Xeon).", "r²SCAN+rVV10 force constants in VASP, 4 runs (100 atoms): 407 to 925 s each on 16 vCPUs (AMD EPYC, Intel Xeon).", "r²SCAN+rVV10 elastic constants in VASP, 6 runs (100 atoms): 751 to 1,863 s each on 16 vCPUs (AMD EPYC, Intel Xeon).", "HSE06 levels in VASP, 4 runs (100 atoms): 161 to 401 s each on 16 vCPUs (AMD EPYC, Intel Xeon).", "r²SCAN optical spectrum in VASP, 4 runs (100 atoms): 466 to 956 s each on 16 vCPUs (AMD EPYC, Intel Xeon)."]}